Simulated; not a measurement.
{"material": "MoSeTe on BiClTe", "family": "stacked monolayers of unlike semiconductors", "design": {"first": "BiClTe", "second": "MoSeTe"}, "what": "The band offsets of one monolayer on another. The barrier for an electron is the second sheet's conduction edge less the first's, and for a hole the first's valence edge less the second's. Where a sheet's two faces are of different elements, the one named last faces the other sheet. A polar sheet's free structure may be given either way up. No sheet's stability was tested. Structures are Cartesian, in Å.", "method": "The programs are VASP 6.6.1 (our patched build r9) and our DFT code, both without spin polarisation. Each free sheet is relaxed in r²SCAN+rVV10 in VASP, within its structure type, after a rough relaxation in PBEsol. Its band edges against the vacuum are from HSE06 in VASP, plus a shift by spin–orbit coupling. Its r²SCAN edges, which are given for comparison, are also VASP's, without the coupling. For BiClTe, the spin–orbit shift is the difference between HSE06's bands with and without the coupling, in our DFT code. That sheet's bands are then interpolated onto a finer k-mesh, with the help of r²SCAN's bands with the coupling, also from our DFT code. The rise in the vacuum level across BiClTe is from HSE06 in VASP, plus what the coupling adds to it in our DFT code's HSE06. For MoSeTe, the spin–orbit shift is from r²SCAN in VASP. The rise in the vacuum level across MoSeTe is from HSE06 in VASP, without the coupling. A slightly strained common cell gives the spacing, the binding and the dipole that joining makes, which is added to the offsets. The stack is relaxed in r²SCAN+rVV10 in VASP, with no dipole correction. Its binding and dipole are from single points in r²SCAN+rVV10 in our DFT code, with a dipole correction and without spin–orbit coupling. The common cell stands for a twisted or incommensurate stack, on which the spacing and binding depend. The sheets' mixing of states and screening of each other are left out, as are excitons, and an alloy is one ordered cell. The check against measurements used only VASP, with spin–orbit shifts from r²SCAN, so the steps in our DFT code are untested against measurement.", "check_against_measurements": {"summary": "No barrier for electrons was scored against a measurement in this family. Five between dichalcogenides of Mo, W or Pt were missed by 0.07 eV on average (Baranowski 2017, Li 2021, Catanzaro 2023, Zhao 2024, Zhang 2025). The one that was found for another sheet, from MoS₂ into BN, is converted from two measurements for holes that disagree (Xing 2020, Huberich 2026), and the calculation is 1.3 eV under their mean. The barrier for holes failed its check, mostly through doubtful measurements that it missed by up to 2.8 eV, as from WSe₂ into SnS₂ (Zribi 2019). It was 0.4 to 0.5 eV too small into BN from three dichalcogenides (Ulstrup 2019, Sushko 2020, Magorrian 2022), and 0.4 too large from MoSe₂ into PbI₂ (Xiao 2020). From WS₂ into GaS it is 0.97 eV, against 0.58 for stoichiometric GaS and 0.92 for a sulphur-poor film (Lu 2021). The least change below is a guess from those misses. No binding energy was checked.", "properties": {"barrier for electrons": {"bar": "unchecked", "least_change_taken_as_resolved": "0.6 eV"}}, "failed": {"barrier for holes": "an error in a change of 1.12 eV, against a bar of 0.35 and 1.07 for predicting no change, mostly through three doubtful measurements among nine"}}, "first": {"name": "BiClTe", "formula": "BiTeCl", "structure_type": "octahedra, like CdI₂", "edges_against_the_facing_vacuum_eV": {"r2SCAN": {"valence": -6.131, "conduction": -3.958}, "HSE06": {"valence": -6.347, "conduction": -3.876}, "HSE06_with_spin_orbit_shift": {"valence": -5.883, "conduction": -4.546}}, "edges_in_this_cell's_zone": ["Γ", "Γ"], "gap_eV": 1.337, "least_direct_gap_eV": 1.337, "vacuum_rise_from_far_to_facing_side_eV": -1.3, "before_relaxing": {"symbols": ["Cl", "Bi", "Te"], "cell": [[3.7752, 0.0, 0.0], [-1.8876, 3.269419, 0.0], [0.0, 0.0, 17.550974]], "positions": [[0.0, 2.179613, 7.0], [0.0, 0.0, 8.489593], [1.8876, 1.089806, 10.550974]]}, "relaxed": {"symbols": ["Cl", "Bi", "Te"], "cell": [[4.247868, 0.0, 0.0], [-2.123934, 3.678762, 0.0], [0.0, 0.0, 17.38931]], "positions": [[-0.0, 2.452508, 7.0], [-0.0, 0.0, 8.623537], [2.123934, 1.226254, 10.38931]]}}, "second": {"name": "MoSeTe", "formula": "MoTeSe", "structure_type": "trigonal prisms, like MoS₂", "edges_against_the_facing_vacuum_eV": {"r2SCAN": {"valence": -4.926, "conduction": -3.547}, "HSE06": {"valence": -5.104, "conduction": -3.388}, "HSE06_with_spin_orbit_shift": {"valence": -4.988, "conduction": -3.395}}, "edges_in_this_cell's_zone": ["K", "K"], "gap_eV": 1.592, "least_direct_gap_eV": 1.592, "vacuum_rise_from_far_to_facing_side_eV": -0.82, "before_relaxing": {"symbols": ["Se", "Mo", "Te"], "cell": [[3.3536, 0.0, 0.0], [-1.6768, 2.904303, 0.0], [0.0, 0.0, 17.613473]], "positions": [[-0.0, 1.936202, 7.0], [0.0, 0.0, 8.674731], [-0.0, 1.936202, 10.613473]]}, "relaxed": {"symbols": ["Se", "Mo", "Te"], "cell": [[3.423682, 0.0, 0.0], [-1.711841, 2.964995, 0.0], [0.0, 0.0, 17.458476]], "positions": [[-0.0, 1.976664, 7.0], [-0.0, 0.0, 8.606471], [-0.0, 1.976664, 10.458476]]}}, "alignment": "type II, with electrons in BiClTe and holes in MoSeTe, 0.48 eV apart", "barriers_from_first_into_second_eV": {"electron": 1.115, "hole": -0.86}, "stack": {"principal_strains": [[-0.0155, -0.0155], [0.0163, 0.0163]], "spacing_A": 3.829, "rigid_binding_meV_per_A2": 13.96, "rise_of_second_sheet_by_the_dipole_eV": -0.035, "before_relaxing": {"symbols": ["Cl", "Bi", "Te", "Cl", "Bi", "Te", "Cl", "Bi", "Te", "Cl", "Bi", "Te", "Cl", "Bi", "Te", "Cl", "Bi", "Te", "Cl", "Bi", "Te", "Cl", "Bi", "Te", "Cl", "Bi", "Te", "Se", "Mo", "Te", "Se", "Mo", "Te", "Se", "Mo", "Te", "Se", "Mo", "Te", "Se", "Mo", "Te", "Se", "Mo", "Te", "Se", "Mo", "Te", "Se", "Mo", "Te", "Se", "Mo", "Te", "Se", "Mo", "Te", "Se", "Mo", "Te", "Se", "Mo", "Te", "Se", "Mo", "Te"], "cell": [[12.545521, 0.0, 0.0], [-6.272761, 10.86474, 0.0], [0.0, 0.0, 24.429786]], "positions": [[-0.0, 2.414387, 7.0], [0.0, 0.0, 8.623537], [2.09092, 1.207193, 10.38931], [-2.090921, 6.035967, 7.0], [-2.09092, 3.62158, 8.623537], [-0.0, 4.828773, 10.38931], [-4.181841, 9.657547, 7.0], [-4.181841, 7.24316, 8.623537], [-2.090921, 8.450353, 10.38931], [4.18184, 2.414387, 7.0], [4.18184, 0.0, 8.623537], [6.272761, 1.207193, 10.38931], [2.09092, 6.035967, 7.0], [2.09092, 3.62158, 8.623537], [4.18184, 4.828773, 10.38931], [-0.0, 9.657547, 7.0], [-0.0, 7.24316, 8.623537], [2.09092, 8.450353, 10.38931], [8.363681, 2.414387, 7.0], [8.363681, 0.0, 8.623537], [10.454601, 1.207193, 10.38931], [6.27276, 6.035967, 7.0], [6.272761, 3.62158, 8.623537], [8.363681, 4.828773, 10.38931], [4.18184, 9.657547, 7.0], [4.18184, 7.24316, 8.623537], [6.27276, 8.450353, 10.38931], [7.06528, 5.741661, 17.429786], [7.547801, 7.691743, 15.823315], [7.06528, 5.741661, 13.97131], [8.030321, 2.398664, 17.429786], [8.512841, 4.348746, 15.823315], [8.030321, 2.398664, 13.97131], [2.7226, 9.920407, 17.429786], [9.477881, 1.005749, 15.823315], [2.7226, 9.920407, 13.97131], [3.68764, 6.57741, 17.429786], [4.17016, 8.527492, 15.823315], [3.68764, 6.57741, 13.97131], [4.65268, 3.234413, 17.429786], [5.1352, 5.184495, 15.823315], [4.65268, 3.234413, 13.97131], [-0.655041, 10.756156, 17.429786], [6.100241, 1.841498, 15.823315], [-0.655041, 10.756156, 13.97131], [0.31, 7.413159, 17.429786], [0.79252, 9.363242, 15.823315], [0.31, 7.413159, 13.97131], [1.27504, 4.070162, 17.429786], [1.75756, 6.020245, 15.823315], [1.27504, 4.070162, 13.97131], [2.24008, 0.727165, 17.429786], [2.7226, 2.677248, 15.823315], [2.24008, 0.727165, 13.97131], [-3.067641, 8.248909, 17.429786], [-2.585121, 10.198991, 15.823315], [-3.067641, 8.248909, 13.97131], [-2.102601, 4.905912, 17.429786], [-1.620081, 6.855994, 15.823315], [-2.102601, 4.905912, 13.97131], [11.407961, 1.562915, 17.429786], [-0.65504, 3.512997, 15.823315], [11.407961, 1.562915, 13.97131], [6.10024, 9.084658, 17.429786], [0.31, 0.17, 15.823315], [6.10024, 9.084658, 13.97131]]}, "relaxed": {"symbols": ["Cl", "Bi", "Te", "Cl", "Bi", "Te", "Cl", "Bi", "Te", "Cl", "Bi", "Te", "Cl", "Bi", "Te", "Cl", "Bi", "Te", "Cl", "Bi", "Te", "Cl", "Bi", "Te", "Cl", "Bi", "Te", "Se", "Mo", "Te", "Se", "Mo", "Te", "Se", "Mo", "Te", "Se", "Mo", "Te", "Se", "Mo", "Te", "Se", "Mo", "Te", "Se", "Mo", "Te", "Se", "Mo", "Te", "Se", "Mo", "Te", "Se", "Mo", "Te", "Se", "Mo", "Te", "Se", "Mo", "Te", "Se", "Mo", "Te"], "cell": [[12.545521, 0.0, 0.0], [-6.272761, 10.86474, 0.0], [0.0, 0.0, 24.710092]], "positions": [[0.00263, 2.413544, 7.003531], [-0.001779, 0.000806, 8.655171], [2.088953, 1.214371, 10.445921], [-2.090408, 6.032347, 7.001532], [-2.093092, 3.625085, 8.660214], [-0.003184, 4.83074, 10.459369], [-4.181471, 9.656417, 7.004813], [8.363799, 7.240423, 8.657523], [-2.082679, 8.45189, 10.453349], [4.182748, 2.415344, 7.004905], [4.186633, 0.000137, 8.656822], [6.273592, 1.212611, 10.460219], [2.092781, 6.037323, 7.0], [2.090148, 3.624078, 8.65704], [4.182519, 4.830826, 10.460315], [-0.005158, 9.656893, 7.001469], [0.001392, 7.243592, 8.657641], [2.089852, 8.447328, 10.46029], [8.362665, 2.413862, 7.004718], [8.364336, 0.000257, 8.659792], [10.445611, 1.203837, 10.454061], [6.274875, 6.03856, 7.004538], [6.273206, 3.620439, 8.663163], [8.366729, 4.825249, 10.461335], [4.179758, 9.659393, 7.003231], [4.179347, 7.239511, 8.657613], [6.275415, 8.442372, 10.448095], [7.06261, 5.738748, 17.702828], [7.544026, 7.690308, 16.120796], [7.059512, 5.746092, 14.280426], [8.029733, 2.399785, 17.70002], [8.511591, 4.349339, 16.109062], [8.032476, 2.399375, 14.274567], [2.722595, 9.921682, 17.70224], [9.478546, 1.008579, 16.113164], [2.725285, 9.926089, 14.281454], [3.687263, 6.576344, 17.701082], [4.167615, 8.528443, 16.116788], [3.687226, 6.581654, 14.278126], [4.655429, 3.234302, 17.701488], [5.133128, 5.183712, 16.110419], [4.653115, 3.228027, 14.279172], [-0.65224, 10.756649, 17.702964], [6.101937, 1.83976, 16.110174], [-0.658481, 10.74908, 14.28307], [0.310013, 7.412741, 17.700534], [0.793329, 9.362157, 16.111699], [0.307394, 7.412272, 14.276794], [1.276473, 4.072872, 17.703169], [1.757863, 6.021048, 16.110471], [1.281379, 4.065516, 14.283254], [2.242241, 0.726949, 17.710092], [2.725389, 2.676839, 16.118521], [2.241631, 0.72023, 14.301284], [-3.067345, 8.245973, 17.70679], [-2.583367, 10.195182, 16.122242], [-3.077813, 8.247607, 14.291798], [-2.104067, 4.905769, 17.701049], [-1.620853, 6.85462, 16.112831], [-2.102138, 4.906357, 14.277451], [11.405864, 1.566405, 17.706677], [-0.653185, 3.516329, 16.115044], [11.417988, 1.566047, 14.291207], [6.09852, 9.083351, 17.709429], [0.309992, 0.171952, 16.127326], [6.09843, 9.093082, 14.298678]]}}, "run_times": ["HSE06 bands of a free sheet in our DFT code, on 12×12 k-points (3 atoms): 20 s on 16 vCPUs (Intel Xeon).", "HSE06 bands of a free sheet with spin–orbit coupling in our DFT code, on 12×12 k-points (3 atoms): 348 s on 16 vCPUs (Intel Xeon).", "r²SCAN bands of a free sheet with spin–orbit coupling in our DFT code, on 24×24 k-points (3 atoms): 67 s on 16 vCPUs (AMD EPYC).", "single point in r²SCAN+rVV10, in our DFT code (66 atoms): 24 s on 16 vCPUs (AMD EPYC).", "single point in r²SCAN+rVV10, in our DFT code, 2 runs (27 to 39 atoms): 29 to 92 s each on 8 vCPUs (AMD EPYC, Intel Xeon)."]}